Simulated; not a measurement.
{"formula": "NaLiOsCl6", "space_group": "P-31c", "property": "band gap", "method": {"name": "HSE06, without phonons or spin–orbit coupling", "program": "dft", "known_error": "In our one test on a magnet of a 4d or 5d metal HSE06's gap was about 2 eV wider than the measured one, and in 44 magnetic insulators of 3d metals it missed by 0.7 eV on average."}, "notes": ["Whether the gap is direct is judged in the zone of the magnetic cell, which is twice as large as the crystal's primitive cell and folds its bands.", "Spin–orbit coupling, which is left out, may change this gap.", "The remaining notes are on the crystal's structure and ground state.", "The magnetic orders were compared without spin–orbit coupling, which is strong on Os, and can change which is lowest.", "r²SCAN can choose the wrong magnetic order, or give one to a crystal that really has none."], "caution": "The crystal's structure or ground state is in some doubt; see the notes after the results.", "values": {"band_gap_eV": 1.56, "gap_type": "direct", "least_direct_gap_eV": 1.56, "band_gap_with_spin_orbit_eV": null}, "structure": {"cell": {"a": 6.329, "c": 11.988}, "sites": [["Na", "2b", 0, 0, 0], ["Li", "2c", "1/3", "2/3", 0.25], ["Os", "2d", "2/3", "1/3", 0.25], ["Cl", "12i", 0.0237, 0.3712, 0.6375]], "relaxed_in": "r²SCAN", "starting_structure": "a calculated one from the Alexandria database"}, "ground_state": {"method": "r²SCAN", "program": "dft", "energy_above_hull_meV_per_atom": 10, "band_gap_eV": 0.43, "band_gap_with_spin_orbit_eV": 0.47, "magnetic_order": "antiferromagnetic"}, "notes_on_the_results": {"notes": ["HSE06 with spin–orbit coupling isn't set up here for magnets. The change that the coupling makes in r²SCAN would leave a gap of 1.60 eV, but what it does to this partly filled shell there needn't hold in HSE06.", "The remaining notes are on the crystal's structure and ground state.", "In its magnetic order, a distortion strains the crystal by up to 0.3% and shifts atoms by up to 0.03 Å, which is averaged out in the structure that is given.", "By the formula's charges, its Os has four 5d electrons, and in an octahedron spin–orbit coupling usually leaves such an ion with no moment (J = 0). So the real crystal may well have no moments on Os, and no order of them. In our tests K₂OsBr₆ and Ba₂YIrO₆ kept their moments even with the coupling, though both are really non-magnetic (Warzanowski et al., doi:10.1103/PhysRevB.108.125120, 2023; and Hammerath et al., arXiv:1707.06027, 2017)."]}, "run_times": {"this_property": ["HSE06 single point with band energies (36 atoms, 12 k-points, bands at 6 k-points, spin-polarised): 75 s on 32 vCPUs (AMD EPYC)."]}}